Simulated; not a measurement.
{"material": "amorphous SiO₂/largely crystalline HfO₂ with an oxide layer of 75% Tb and 25% Ti", "family": "dipole layers between amorphous silica and largely crystalline hafnia", "design": {"dopant": "Ti", "codopant": "Tb", "share": 75}, "added_cations_1e14_per_cm2": {"Tb": 5.44, "Ti": 1.81}, "method": "Learned potentials made this structure. NEP89 quenched the two films, and PET-MAD relaxed them, and then, with every mass set to 25 u, melted the middle of the stack at 5000 K, held it at 3200 K for 4.5 ps, cooled it to 1400 K in 9 ps and then to 100 K, and relaxed it. r²SCAN in our DFT code at 500 eV (PAW, Γ point, dipole correction) then relaxed it for up to 12 steps, towards 0.12 eV/Å. Atoms tagged 0 stayed where the potentials put them, and those tagged 2 moved as one body. The undoped stacks' and crystalline oxides' values were calculated beforehand in our DFT code, with the same PAW files. A threshold shift is the vacuum step of a blank, which is the same stack with a layer of HfO₂, less this stack's. The learned potential is poor for open 4f shells, so it melted Y in place of Tb, and only the DFT relaxation tells the two apart. There Tb is trivalent, with its 4f electrons held in the core, so their levels are left out of the gap.", "check_against_measurements": "This method missed its check: for six elements, differences between mean shifts were 0.32 V off, where 0.25 was allowed and predicting no change gives 0.44. That supports a large change's direction, and not its size. The other quantities are unchecked. No measured shift was compared for Tb. Measured with Ti alone, in other stacks: about +0.25 V for 1 nm of its oxide (Maeng et al., Applied Physics Letters 96, 082905, 2010).", "limits": "There is no silicon channel, gate metal or fixed charge, and the layer was put at the interface by hand. The potentials have no explicit long-range electrostatics. PET-MAD's energies favour large dipoles more than r²SCAN's do, so it probably exaggerates differences between layers. The slab's free faces can set its gap. The melt's height is fixed by an assumed volume for each oxide, which the added thickness mostly repeats.", "note": "This is one small glass. Its step scatters from glass to glass by 0.6 to 1.2 V, depending on the layer, so only the mean of many is a prediction. A state's shares are as our DFT code divides it among the atoms, and another division would give other shares.", "caution": "Some of these results are doubtful; see the notes after them.", "zero_of_the_shifts": "The blank only adds HfO₂ to HfO₂, which should shift nothing, yet its vacuum step lies 0.26 ± 0.05 V from that of the stack with no layer, for an unknown cause. So the zero of these shifts is unsure by about that much, and those from the blank were mostly more negative than the measured ones. This layer's mean shift is negative from the blank and positive from the stack with no layer, so the calculation doesn't show which way it moves a threshold.", "threshold_shift_of_all_cells_V": {"mean": -0.257, "standard_error": 0.068, "cells": 128, "mean_from_the_stack_with_no_layer": 0.008}, "r2SCAN": {"vacuum_step_hafnia_less_silica_eV": -1.444, "slab_gap_eV": 3.87, "highest_filled_state_shares": {"Si": 0.01, "O": 0.95, "Hf": 0.03, "Tb": 0.01, "Ti": 0.01}, "lowest_empty_state_shares": {"Si": 0.02, "O": 0.21, "Hf": 0.01, "Tb": 0.0, "Ti": 0.76}, "threshold_shift_V": 0.178, "largest_force_left_eV_per_angstrom": 0.111, "dopants": {"Tb": {"effective_coordination_number": 5.72, "oxygen_bond_angstrom": 2.278, "share_of_its_oxygens_on_Si": 0.24, "share_of_its_oxygens_on_Hf": 0.83}, "Ti": {"effective_coordination_number": 4.14, "oxygen_bond_angstrom": 1.85, "share_of_its_oxygens_on_Si": 0.78, "share_of_its_oxygens_on_Hf": 0.33}}, "Si_O_Si_bridges": 41, "oxygens_on_one_Si": 14, "O_O_bonds": 0}, "structure_from_the_learned_potentials": {"cell_angstrom": [10.5, 10.5, 29.0], "elements": "Si O Si O O O O O O Si O O Si O O O Si O O O Si O O O Si O O O O O Si O Si Si Si Si Si Si O O O O O Si Si O O O Si O O Si O Si Si O O Si O Si O O O O Si O O O O O Si O O O O Hf O O O O Hf O O Hf O Hf Hf O O O O O Hf O Hf O Hf O Hf Hf Hf O Hf O Hf O Hf O Hf O O Hf O O Hf O Hf O O O O O O Hf Hf Hf Hf O O O O Hf O O O O O O O O O Hf O O Tb Tb Tb O O Tb O O O Ti O O O O O O Tb Tb O O Ti", "tags": "110101100111101110000000111110101111000111001001001010011001101110010001122221121222121211112112111212122211222112112211121112211222222211112212111111111111111111111", "positions_angstrom": [[8.344, 0.344, 11.124], [9.797, 4.62, 14.732], [9.562, 9.841, 6.447], [10.005, 7.781, 10.388], [8.583, 8.67, 5.839], [7.808, 0.477, 12.67], [3.869, 6.38, 14.463], [3.155, 3.699, 8.002], [9.185, 4.072, 5.742], [4.712, 4.027, 10.785], [3.654, 10.201, 9.916], [9.896, 10.335, 11.441], [7.118, 8.233, 9.713], [2.905, 9.26, 7.735], [1.165, 2.215, 15.557], [8.088, 1.695, 10.195], [2.583, 9.21, 9.282], [1.441, 1.63, 7.438], [7.373, 2.01, 5.922], [2.531, 6.176, 7.452], [7.741, 3.559, 6.373], [5.068, 5.57, 7.732], [2.299, 7.861, 5.511], [6.284, 1.317, 8.193], [0.285, 9.09, 10.922], [1.26, 3.324, 9.765], [7.845, 9.58, 10.236], [6.016, 3.444, 9.998], [4.082, 9.848, 12.4], [8.574, 0.166, 7.464], [4.866, 9.848, 10.92], [7.752, 3.458, 8.029], [4.703, 6.162, 13.064], [7.031, 2.464, 9.166], [7.218, 1.613, 13.675], [2.455, 1.233, 15.193], [7.122, 0.737, 6.937], [2.515, 6.272, 5.834], [0.587, 4.054, 7.458], [1.41, 8.356, 11.954], [3.805, 7.693, 16.498], [3.894, 5.143, 9.897], [2.121, 0.061, 5.534], [1.067, 1.28, 5.869], [9.146, 6.504, 10.942], [4.037, 5.784, 5.358], [10.129, 0.573, 5.534], [2.727, 7.674, 9.816], [3.575, 5.255, 8.286], [0.416, 9.106, 6.959], [7.435, 1.416, 15.339], [7.108, 8.424, 6.538], [0.552, 3.594, 12.335], [5.492, 5.781, 6.171], [1.964, 9.177, 6.409], [5.606, 8.525, 10.306], [3.723, 7.144, 12.175], [1.657, 3.068, 8.174], [7.347, 8.009, 8.097], [0.687, 4.368, 10.91], [7.65, 6.83, 10.338], [6.373, 9.893, 6.378], [5.091, 4.852, 12.175], [3.856, 2.789, 11.362], [2.339, 7.128, 11.289], [0.985, 2.749, 5.16], [1.237, 5.369, 5.286], [9.8, 5.089, 10.393], [6.233, 7.219, 5.905], [6.572, 4.59, 5.845], [0.334, 4.105, 5.857], [9.061, 6.402, 12.522], [2.479, 6.637, 18.229], [2.398, 8.174, 22.02], [0.634, 3.241, 23.835], [4.146, 7.06, 22.306], [5.892, 5.654, 21.821], [5.882, 7.094, 18.234], [2.133, 4.185, 17.526], [7.651, 0.434, 23.772], [9.354, 5.348, 19.703], [4.142, 3.245, 23.833], [0.641, 0.432, 23.778], [4.14, 1.809, 22.308], [4.452, 4.26, 19.288], [0.646, 7.058, 22.313], [9.196, 0.457, 19.657], [7.638, 3.243, 23.831], [9.227, 6.718, 18.247], [2.222, 10.157, 15.347], [2.2, 9.287, 18.677], [5.613, 0.748, 11.151], [9.389, 4.393, 23.408], [2.438, 1.837, 18.276], [5.928, 5.613, 19.716], [2.385, 0.397, 21.823], [5.976, 0.538, 19.548], [0.428, 3.969, 19.759], [2.68, 5.827, 16.228], [2.388, 4.392, 23.408], [0.605, 2.803, 18.134], [5.89, 2.925, 22.013], [5.724, 0.499, 16.035], [4.139, 5.684, 23.774], [0.636, 1.807, 22.306], [4.153, 8.492, 23.835], [7.726, 8.271, 18.408], [0.526, 6.688, 20.14], [5.891, 4.394, 23.402], [7.646, 8.493, 23.833], [5.897, 8.177, 22.011], [2.629, 0.441, 19.715], [9.691, 4.323, 17.521], [9.389, 5.653, 21.827], [4.022, 3.146, 17.624], [5.329, 9.36, 15.091], [9.399, 9.645, 23.404], [9.4, 8.175, 22.02], [4.49, 4.788, 16.569], [9.368, 1.74, 18.038], [4.427, 9.704, 19.588], [0.651, 8.49, 23.84], [5.563, 1.518, 13.792], [3.936, 8.046, 18.521], [9.294, 5.96, 16.301], [7.642, 1.809, 22.302], [5.899, 9.642, 23.403], [7.657, 6.85, 20.178], [9.514, 9.37, 18.446], [5.894, 0.4, 21.821], [7.637, 5.686, 23.78], [7.646, 7.06, 22.307], [4.143, 0.434, 23.776], [2.388, 2.921, 22.023], [9.395, 0.4, 21.816], [2.383, 5.649, 21.825], [7.495, 9.668, 19.903], [5.815, 2.0, 17.798], [4.178, 6.82, 20.187], [3.874, 1.6, 16.06], [0.64, 5.682, 23.785], [2.398, 9.643, 23.408], [7.625, 1.686, 20.155], [9.388, 2.927, 22.015], [2.367, 5.159, 19.74], [0.64, 7.898, 18.201], [7.772, 3.128, 17.268], [7.5, 4.449, 19.128], [0.701, 6.73, 16.253], [5.878, 6.787, 15.885], [4.236, 1.62, 20.209], [1.112, 9.722, 9.683], [6.164, 6.586, 13.624], [4.282, 1.378, 12.471], [2.006, 4.695, 14.659], [2.83, 1.573, 13.635], [0.633, 1.224, 20.031], [7.451, 4.982, 15.858], [7.927, 7.585, 16.363], [1.655, 5.679, 11.244], [7.821, 5.032, 13.533], [3.443, 8.77, 14.288], [6.371, 9.931, 17.656], [7.693, 3.013, 13.144], [0.742, 3.638, 14.192]]}, "structure_after_r2SCAN": {"cell_angstrom": [10.5, 10.5, 29.0], "elements": "Si O Si O O O O O O Si O O Si O O O Si O O O Si O O O Si O O O O O Si O Si Si Si Si Si Si O O O O O Si Si O O O Si O O Si O Si Si O O Si O Si O O O O Si O O O O O Si O O O O Hf O O O O Hf O O Hf O Hf Hf O O O O O Hf O Hf O Hf O Hf Hf Hf O Hf O Hf O Hf O Hf O O Hf O O Hf O Hf O O O O O O Hf Hf Hf Hf O O O O Hf O O O O O O O O O Hf O O Tb Tb Tb O O Tb O O O Ti O O O O O O Tb Tb O O Ti", "tags": "110101100111101110000000111110101111000111001001001010011001101110010001122221121222121211112112111212122211222112112211121112211222222211112212111111111111111111111", "positions_angstrom": [[8.363, 0.341, 11.089], [9.739, 4.605, 14.574], [9.562, 9.841, 6.447], [10.054, 7.816, 10.332], [8.583, 8.67, 5.839], [7.782, 0.452, 12.616], [3.9, 6.384, 14.28], [3.155, 3.699, 8.002], [9.185, 4.072, 5.742], [4.732, 4.028, 10.738], [3.685, 10.192, 9.867], [9.906, 10.345, 11.456], [7.144, 8.233, 9.7], [2.905, 9.26, 7.735], [1.143, 2.246, 15.435], [8.12, 1.69, 10.161], [2.571, 9.232, 9.27], [1.441, 1.63, 7.438], [7.373, 2.01, 5.922], [2.531, 6.176, 7.452], [7.741, 3.559, 6.373], [5.068, 5.57, 7.732], [2.299, 7.861, 5.511], [6.284, 1.317, 8.193], [0.308, 9.121, 10.92], [1.258, 3.318, 9.749], [7.878, 9.577, 10.204], [6.037, 3.442, 9.975], [4.123, 9.849, 12.318], [8.574, 0.166, 7.464], [4.903, 9.852, 10.858], [7.752, 3.458, 8.029], [4.741, 6.214, 12.894], [7.044, 2.454, 9.154], [7.218, 1.661, 13.542], [2.404, 1.228, 15.069], [7.122, 0.737, 6.937], [2.515, 6.272, 5.834], [0.587, 4.054, 7.458], [1.428, 8.363, 11.946], [3.794, 7.765, 16.253], [3.899, 5.159, 9.889], [2.121, 0.061, 5.534], [1.067, 1.28, 5.869], [9.205, 6.541, 10.894], [4.037, 5.784, 5.358], [10.129, 0.573, 5.534], [2.645, 7.677, 9.75], [3.575, 5.255, 8.286], [0.416, 9.106, 6.959], [7.443, 1.479, 15.188], [7.108, 8.424, 6.538], [0.468, 3.562, 12.236], [5.492, 5.781, 6.171], [1.964, 9.177, 6.409], [5.634, 8.519, 10.273], [3.738, 7.149, 12.008], [1.657, 3.068, 8.174], [7.347, 8.009, 8.097], [0.663, 4.374, 10.852], [7.69, 6.842, 10.337], [6.373, 9.893, 6.378], [5.166, 4.849, 12.111], [3.841, 2.812, 11.291], [2.308, 7.123, 11.226], [0.985, 2.749, 5.16], [1.237, 5.369, 5.286], [9.805, 5.122, 10.307], [6.233, 7.219, 5.905], [6.572, 4.59, 5.845], [0.334, 4.105, 5.857], [9.168, 6.435, 12.474], [2.492, 6.732, 17.966], [2.391, 8.277, 21.753], [0.628, 3.344, 23.568], [4.14, 7.163, 22.04], [5.886, 5.757, 21.554], [5.884, 7.177, 17.982], [2.132, 4.258, 17.295], [7.644, 0.537, 23.505], [9.368, 5.451, 19.43], [4.136, 3.348, 23.566], [0.635, 0.535, 23.511], [4.134, 1.912, 22.041], [4.457, 4.36, 19.055], [0.64, 7.16, 22.046], [9.19, 0.561, 19.392], [7.632, 3.346, 23.564], [9.228, 6.824, 17.979], [2.132, 10.165, 15.278], [2.225, 9.393, 18.399], [5.626, 0.767, 11.07], [9.383, 4.496, 23.141], [2.417, 1.924, 18.049], [5.928, 5.711, 19.46], [2.379, 0.5, 21.556], [5.963, 0.619, 19.307], [0.419, 4.059, 19.518], [2.696, 5.854, 16.005], [2.382, 4.495, 23.141], [0.596, 2.887, 17.888], [5.884, 3.028, 21.746], [5.696, 0.569, 15.832], [4.133, 5.787, 23.507], [0.63, 1.91, 22.039], [4.147, 8.596, 23.568], [7.733, 8.365, 18.179], [0.519, 6.8, 19.858], [5.885, 4.497, 23.135], [7.64, 8.596, 23.566], [5.891, 8.28, 21.744], [2.622, 0.522, 19.467], [9.692, 4.442, 17.3], [9.383, 5.756, 21.56], [4.024, 3.202, 17.432], [5.27, 9.445, 14.898], [9.393, 9.748, 23.137], [9.394, 8.278, 21.753], [4.498, 4.811, 16.355], [9.356, 1.837, 17.778], [4.412, 9.79, 19.387], [0.645, 8.593, 23.573], [5.556, 1.599, 13.671], [3.948, 8.15, 18.276], [9.293, 6.071, 16.046], [7.636, 1.912, 22.035], [5.893, 9.745, 23.136], [7.659, 6.958, 19.917], [9.508, 9.476, 18.194], [5.888, 0.503, 21.554], [7.631, 5.789, 23.513], [7.64, 7.163, 22.04], [4.137, 0.537, 23.51], [2.381, 3.024, 21.756], [9.389, 0.503, 21.55], [2.377, 5.752, 21.558], [7.498, 9.765, 19.658], [5.811, 2.068, 17.563], [4.173, 6.925, 19.929], [3.835, 1.618, 15.883], [0.634, 5.785, 23.518], [2.392, 9.746, 23.142], [7.611, 1.785, 19.888], [9.382, 3.03, 21.748], [2.36, 5.252, 19.479], [0.652, 8.018, 17.882], [7.76, 3.234, 17.02], [7.497, 4.561, 18.876], [0.711, 6.787, 15.973], [5.898, 6.937, 15.647], [4.228, 1.723, 19.934], [1.134, 9.798, 9.707], [6.187, 6.73, 13.386], [4.268, 1.384, 12.367], [1.972, 4.726, 14.449], [2.788, 1.484, 13.497], [0.62, 1.316, 19.776], [7.426, 5.105, 15.613], [7.95, 7.712, 16.12], [1.635, 5.672, 11.217], [7.772, 5.066, 13.331], [3.34, 8.791, 14.141], [6.302, 9.973, 17.445], [7.727, 3.017, 12.941], [0.688, 3.651, 14.071]]}, "notes_on_the_results": {"known_limit": "Where our DFT code holds a lanthanide's 4f shell in the core, it uses pslibrary's PAW files with an added f projector. That projector was set by agreement with VASP, so a repeat in VASP isn't wholly independent. "}, "run_times": ["melt and quench of 2 cells with the learned potential PET-MAD, 64 runs (165 atoms): 2,053 to 5,616 s each on 4 vCPUs (AMD EPYC, Intel Xeon).", "r²SCAN relaxation in our DFT code, 128 runs (165 atoms): 130 to 933 s each on 16 vCPUs (AMD EPYC, Intel Xeon).", "HSE06 single point in our DFT code, 4 runs (165 atoms): 661 to 766 s each on 16 vCPUs (AMD EPYC)."]}